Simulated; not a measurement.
{"formula": "Mg2PdBi2", "space_group": "Ibam", "property": "electric field gradients and quadrupole couplings", "method": {"name": "r²SCAN", "program": "our DFT code", "known_error": "In our tests on 74 crystals, 83 quadrupole couplings of various elements lay typically 10% from the measured ones, and within 25% four times in five, though small ones can be far off."}, "notes": ["The gradients are for atoms at rest. Vzz is the tensor's principal value of largest size. A coupling is the size of eQVzz/h, for the isotope's tabulated quadrupole moment Q (Stone, IAEA, INDC(NDS)-0833, 2021, and for Bi arXiv:2503.19488). The gradients are calculated with harder PAW data than usual, which can change the gradients at elements other than Bi by about a tenth.", "Spin–orbit coupling is left out, which can move the gradients at and beside Bi. In our tests it moved some heavy elements' by next to nothing, and Bi's in Bi₂Se₃ by over half.", "The gradient at Pd is what is left of large parts that cancel. In our repeats of gradients over 0.3 × 10²¹ V/m² that passed our other checks, our DFT code's and VASP's sizes differed by over a quarter at 3 of 36 sites of Pd and 12 of 55 of Pt."], "caution": "Some of these results are doubtful; see the notes after them.", "values": {"sites": {"Mg": {"Vzz_1e21_V_per_m2": -1.42, "asymmetry": 0.93, "isotope": "25Mg", "quadrupole_coupling_size_MHz": 6.83, "highest_NQR_line_MHz": 1.83}, "Pd": {"Vzz_1e21_V_per_m2": -3.22, "asymmetry": 0.85, "isotope": "105Pd", "quadrupole_coupling_size_MHz": 51.3, "highest_NQR_line_MHz": 13.9}, "Bi": {"Vzz_1e21_V_per_m2": -23.4, "asymmetry": 0.04, "Vzz_axis": "at 71° to its shortest bond (to Pd)", "isotope": "209Bi", "quadrupole_coupling_size_MHz": 239, "highest_NQR_line_MHz": 39.8}}}, "structure": {"cell": {"a": 6.338, "b": 12.62, "c": 6.042}, "sites": [["Mg", "8j", 0.1927, 0.4031, 0], ["Pd", "4a", 0, 0, 0.25], ["Bi", "8j", 0.2297, 0.1522, 0]], "relaxed_in": "r²SCAN", "starting_structure": "a calculated one from the Alexandria database"}, "ground_state": {"method": "r²SCAN", "program": "our DFT code", "energy_above_hull_meV_per_atom": 67, "magnetic_order": "none"}, "notes_on_the_results": {"notes": ["Among the atoms of Bi, Vzz lies along 2 different directions.", "By Löwdin's projections, Bi's p orbital along the axis of Vzz holds 1.46 electrons, and the two across it 1.29 each on average. These counts move charge from anions to cations, so they compare only between sites with like neighbours, and to about 0.03 electron. In our tests an imbalance of under 0.2 electron followed the gradient poorly.", "At Mg and Pd, a coarser mesh of k-points may change the gradient by up to a quarter, or by 0.04 × 10²¹ V/m² where it is small.", "Where the asymmetry is near 1, Vzz's sign and axis say little."]}, "run_times": {"this_property": ["Our DFT code, r²SCAN single point with electric field gradients, 2 runs (10 atoms, 800 eV cutoff): 32 s (768 k-points) and 79 s (2,000 k-points) on 16 vCPUs (AMD EPYC).", "Our DFT code, r²SCAN single point (10 atoms, 360 k-points): 33 s on 4 vCPUs (AMD EPYC).", "Together these used 32 vCPU-minutes."]}}